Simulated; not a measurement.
{"material": "amorphous Si₀.₆Al₀.₄O₁.₈ on Si", "family": "amorphous insulators on silicon, germanium and other cubic channels", "design": {"channel": "Si", "host": "Si", "guest": "Al", "share": 0.4, "nitrogen": 0}, "what": "one periodic stack of amorphous Si₀.₆Al₀.₄O₁.₈ and Si(001), with two interfaces", "formula": "Al18O97Si115", "method": "A stack is periodic, with two abrupt interfaces on Si(001), and has no native oxide, interlayer, hydrogen or fixed charge. The insulator has just enough extra anions to take the electrons of the faces' cut bonds. The insulator was melted and quenched between the faces by the learned potential PET-MAD, with every mass set to 25 u, under restraints that keep the channel whole, its back bonds free of anions, the anions apart and the film unpolarised. Then r²SCAN relaxed it for up to about eight steps at one k-point, with the channel's inner planes held, and lined up the two sides by the potentials at their atoms. The insulator's edges are medians over 6 cells of the glass alone, which PET-MAD quenched and r²SCAN relaxed. They are from PBE0 with 1/ε∞ of exact exchange, in one snapshot of PET-MAD's zero-point and 300 K vibrations. The channel's edges are HSE06's at r²SCAN's lattice, with the valence edge raised as spin–orbit coupling raises r²SCAN's. The code is our DFT code, but for the channel's lattice and spin–orbit shift and the glass's ε∞, which are VASP's.", "check_against_measurements": {"summary": "This method failed its check, against internal photoemission from one group on 12 channels and photoemission from seven groups on silicon. Between channels, a change in the insulator's conduction edge over the channel's valence edge was 0.68 eV off (root mean square), where 0.5 was allowed and predicting no change gives 0.70. A change of insulator was 0.69 eV off for electrons, against 0.64, and 0.87 for holes, against 0.92. Without silica, both were about twice as far off as predicting no change. Against internal photoemission, the conduction edges of insulators other than silica lay 0.5 eV too low on silicon, on average, and 0.5 eV too high on germanium. Barriers for holes were 0.7 eV too high on average, and Al₂O₃'s and HfO₂'s on silicon 0.9 to 2.3 eV too high. Nine of the alloy channels weren't compared, SiGe among them. The channel's gap, which the barrier for electrons subtracts, is unchecked, as are the density, the permittivity and the bonds.", "properties": {}}, "caveats": ["The potential feels no long-range field, and it sets where the ions near the interface end up, and so the interface's dipole. Melting eight pairs again in r²SCAN moved their mean barriers by up to 0.7 eV, and the standard errors leave that out.", "A stack has a gap if r²SCAN gives it over 0.3 eV at its one k-point. The others are averaged in, and the mean is unsound if they are the majority.", "By our own rule, a cell is partly crystallised if its cations' strongest Bragg peak is over half a perfect crystal's. Glassy ones have 0.15 to 0.4 of it, and some lie between.", "The hybrid's gaps of these glasses can miss those of real films by about 2 eV either way. Silica's is 9.9 eV against a measured 8.9 (Afanas'ev and Stesmans, 2000)."], "against_photoemission": "This very pair wasn't compared. In the check's Si₀.₆Hf₀.₄O₂ on Si, the insulator's conduction edge over the channel's valence edge is 0.28 eV above one group's measured value, and the barrier for holes is 1.22 eV above one group's measured value. In the check's SiO₂ on Si, the insulator's conduction edge over the channel's valence edge is 0.11 eV below the median of 3 series of measurements (whose values span 0.2 eV), and the barrier for holes is 1.13 eV above the median of 5 series of measurements (whose values span 0.5 eV). This design may miss by another amount.", "this_stack": {"electron_barrier_ev": 4.697, "hole_barrier_ev": 2.895, "r2scan_gap_at_one_k_point_ev": 0.146}, "mean_of_all_stacks": {"electron_barrier_ev": 2.548, "hole_barrier_ev": 5.043, "percent_with_a_gap": 90.0}, "partly_crystallised": false, "strongest_bragg_peak_of_the_cations": 0.206, "mean_atom_of_the_channel_faces": {"bonds_to_insulator_anions": 1.875, "bonds_to_insulator_cations": 0.062, "bonds_along_the_face": 0.125, "share_with_under_four_bonds": 0.0}, "largest_force_left_ev_angstrom": 0.406, "quench_ps": 13.8, "structure_from_learned_potential": {"lattice_angstrom": [[10.88, 0.0, 0.0], [0.0, 10.88, 0.0], [0.0, 0.0, 32.577]], "sites_fractional": [["Si", 0.9882, 0.9693, 0.4224], ["Si", 0.2877, 0.2643, 0.4205], ["Si", 0.0163, 0.5209, 0.4209], ["Si", 0.2397, 0.7154, 0.412], ["Si", 0.5275, 0.0382, 0.4153], ["Si", 0.7031, 0.1953, 0.417], ["Si", 0.4737, 0.4905, 0.415], ["Si", 0.7693, 0.7699, 0.4177], ["Si", 0.1209, 0.364, 0.3821], ["Si", 0.3827, 0.1314, 0.3723], ["Si", 0.132, 0.874, 0.3775], ["Si", 0.3736, 0.6162, 0.3677], ["Si", 0.6274, 0.3724, 0.3798], ["Si", 0.8757, 0.1178, 0.3798], ["Si", 0.6203, 0.8752, 0.3775], ["Si", 0.8749, 0.623, 0.3767], ["Si", 0.9972, 0.2464, 0.337], ["Si", 0.2519, 0.0011, 0.3348], ["Si", 0.001, 0.7513, 0.3349], ["Si", 0.2394, 0.4875, 0.3335], ["Si", 0.5056, 0.2579, 0.3328], ["Si", 0.7499, 0.9975, 0.3351], ["Si", 0.5009, 0.752, 0.3333], ["Si", 0.7497, 0.4975, 0.3359], ["Si", 0.125, 0.125, 0.2922], ["Si", 0.375, 0.375, 0.2922], ["Si", 0.125, 0.625, 0.2922], ["Si", 0.375, 0.875, 0.2922], ["Si", 0.625, 0.125, 0.2922], ["Si", 0.875, 0.375, 0.2922], ["Si", 0.625, 0.625, 0.2922], ["Si", 0.875, 0.875, 0.2922], ["Si", 0.0, 0.0, 0.2505], ["Si", 0.25, 0.25, 0.2505], ["Si", 0.0, 0.5, 0.2505], ["Si", 0.25, 0.75, 0.2505], ["Si", 0.5, 0.0, 0.2505], ["Si", 0.75, 0.25, 0.2505], ["Si", 0.5, 0.5, 0.2505], ["Si", 0.75, 0.75, 0.2505], ["Si", 0.125, 0.375, 0.2087], ["Si", 0.375, 0.125, 0.2087], ["Si", 0.125, 0.875, 0.2087], ["Si", 0.375, 0.625, 0.2087], ["Si", 0.625, 0.375, 0.2087], ["Si", 0.875, 0.125, 0.2087], ["Si", 0.625, 0.875, 0.2087], ["Si", 0.875, 0.625, 0.2087], ["Si", 0.0, 0.25, 0.167], ["Si", 0.25, 0.0, 0.167], ["Si", 0.0, 0.75, 0.167], ["Si", 0.25, 0.5, 0.167], ["Si", 0.5, 0.25, 0.167], ["Si", 0.75, 0.0, 0.167], ["Si", 0.5, 0.75, 0.167], ["Si", 0.75, 0.5, 0.167], ["Si", 0.125, 0.125, 0.1252], ["Si", 0.375, 0.375, 0.1252], ["Si", 0.125, 0.625, 0.1252], ["Si", 0.375, 0.875, 0.1252], ["Si", 0.625, 0.125, 0.1252], ["Si", 0.875, 0.375, 0.1252], ["Si", 0.625, 0.625, 0.1252], ["Si", 0.875, 0.875, 0.1252], ["Si", 0.9964, 0.0075, 0.0815], ["Si", 0.2394, 0.2559, 0.0829], ["Si", 0.9959, 0.5052, 0.084], ["Si", 0.2557, 0.7509, 0.0822], ["Si", 0.4994, 0.9969, 0.0835], ["Si", 0.747, 0.2528, 0.0847], ["Si", 0.4932, 0.5063, 0.0839], ["Si", 0.7475, 0.7593, 0.0828], ["Si", 0.1119, 0.3811, 0.04], ["Si", 0.3605, 0.1167, 0.0453], ["Si", 0.1301, 0.8815, 0.0428], ["Si", 0.3833, 0.6298, 0.0372], ["Si", 0.6236, 0.3837, 0.0447], ["Si", 0.8721, 0.1443, 0.0398], ["Si", 0.6265, 0.8836, 0.0381], ["Si", 0.8779, 0.6383, 0.0423], ["Si", 0.9523, 0.3024, 0.9948], ["Si", 0.2466, 0.9992, 0.9963], ["Si", 0.0301, 0.7401, 0.0012], ["Si", 0.2258, 0.5215, 0.0018], ["Si", 0.4827, 0.2559, 0.014], ["Si", 0.7394, 0.0332, 0.9982], ["Si", 0.5491, 0.7204, 0.9951], ["Si", 0.7502, 0.5105, 0.0046], ["O", 0.3249, 0.9168, 0.9642], ["O", 0.1168, 0.6154, 0.8308], ["O", 0.2142, 0.0273, 0.6837], ["O", 0.1585, 0.091, 0.9705], ["Al", 0.3847, 0.0132, 0.5812], ["O", 0.3388, 0.6052, 0.5155], ["O", 0.1303, 0.8346, 0.7902], ["Al", 0.8327, 0.7903, 0.5653], ["O", 0.3626, 0.9606, 0.8147], ["O", 0.6105, 0.1265, 0.678], ["O", 0.8168, 0.6324, 0.7439], ["O", 0.593, 0.4062, 0.8411], ["Al", 0.6516, 0.8461, 0.4978], ["O", 0.219, 0.6555, 0.9041], ["O", 0.5055, 0.7803, 0.5002], ["Al", 0.541, 0.7525, 0.5686], ["Al", 0.6594, 0.2899, 0.5727], ["Si", 0.4238, 0.3978, 0.6049], ["O", 0.5076, 0.0235, 0.9265], ["O", 0.8156, 0.8392, 0.6986], ["O", 0.1361, 0.6123, 0.4221], ["Si", 0.6944, 0.2468, 0.6737], ["Si", 0.4351, 0.8939, 0.9309], ["O", 0.734, 0.4057, 0.5436], ["O", 0.8799, 0.4336, 0.8382], ["O", 0.5398, 0.7482, 0.6217], ["Si", 0.4888, 0.3557, 0.8717], ["O", 0.499, 0.5774, 0.4543], ["Si", 0.5164, 0.7559, 0.6699], ["Si", 0.3127, 0.5869, 0.7075], ["O", 0.7301, 0.9671, 0.6357], ["Al", 0.4262, 0.3338, 0.6917], ["O", 0.803, 0.5108, 0.6748], ["Si", 0.1037, 0.692, 0.8769], ["O", 0.6303, 0.6866, 0.6945], ["O", 0.4353, 0.0118, 0.4547], ["O", 0.5664, 0.2466, 0.8972], ["Si", 0.9129, 0.8982, 0.9345], ["O", 0.9545, 0.4277, 0.735], ["O", 0.6688, 0.9984, 0.4836], ["O", 0.7012, 0.1578, 0.5458], ["Al", 0.8183, 0.6677, 0.8897], ["Si", 0.2492, 0.8316, 0.568], ["Si", 0.7226, 0.5446, 0.5571], ["Al", 0.2187, 0.9702, 0.7947], ["Si", 0.2421, 0.5638, 0.5522], ["Al", 0.8773, 0.6055, 0.6348], ["O", 0.3585, 0.0799, 0.5336], ["O", 0.0743, 0.0359, 0.8216], ["O", 0.9942, 0.2485, 0.9501], ["O", 0.1632, 0.1799, 0.8951], ["Al", 0.0196, 0.4874, 0.8521], ["O", 0.7484, 0.5512, 0.6069], ["Si", 0.0744, 0.1337, 0.9319], ["Si", 0.1042, 0.6385, 0.6555], ["O", 0.6007, 0.3566, 0.69], ["Al", 0.6582, 0.4658, 0.6478], ["O", 0.3741, 0.385, 0.4272], ["O", 0.9837, 0.0223, 0.918], ["O", 0.1125, 0.5288, 0.5326], ["O", 0.2124, 0.5521, 0.6717], ["O", 0.0658, 0.8305, 0.8694], ["O", 0.5028, 0.3167, 0.5729], ["O", 0.3937, 0.8545, 0.8862], ["O", 0.5313, 0.902, 0.681], ["Si", 0.7327, 0.7436, 0.7256], ["Si", 0.214, 0.2816, 0.8623], ["O", 0.0307, 0.9726, 0.4701], ["O", 0.4603, 0.2393, 0.9655], ["O", 0.009, 0.8042, 0.9566], ["O", 0.1868, 0.0988, 0.7618], ["O", 0.9565, 0.4979, 0.4647], ["Si", 0.7125, 0.7984, 0.8152], ["O", 0.5258, 0.1975, 0.4897], ["Si", 0.039, 0.8659, 0.5072], ["O", 0.3095, 0.4634, 0.5797], ["O", 0.7406, 0.5374, 0.903], ["O", 0.0179, 0.7337, 0.4871], ["Si", 0.6642, 0.1401, 0.4995], ["O", 0.2355, 0.6309, 0.747], ["Al", 0.9554, 0.2716, 0.7221], ["O", 0.517, 0.7845, 0.9513], ["O", 0.1252, 0.6289, 0.992], ["O", 0.1449, 0.7785, 0.6537], ["Si", 0.5552, 0.1597, 0.9363], ["Si", 0.8943, 0.5422, 0.7144], ["Al", 0.9846, 0.5901, 0.5088], ["O", 0.5057, 0.0376, 0.6124], ["O", 0.1773, 0.873, 0.5267], ["O", 0.3953, 0.4706, 0.7164], ["O", 0.939, 0.8862, 0.5429], ["O", 0.8428, 0.8745, 0.8184], ["O", 0.2858, 0.1961, 0.4649], ["Si", 0.3976, 0.1203, 0.4889], ["Si", 0.0748, 0.1598, 0.7925], ["O", 0.5806, 0.8456, 0.8353], ["Si", 0.4186, 0.6759, 0.482], ["O", 0.3574, 0.7249, 0.8193], ["O", 0.1383, 0.2681, 0.8196], ["O", 0.9752, 0.9628, 0.6489], ["O", 0.6501, 0.6102, 0.9851], ["Al", 0.2784, 0.5084, 0.91], ["O", 0.8249, 0.2351, 0.6944], ["O", 0.1629, 0.4181, 0.878], ["O", 0.8253, 0.9437, 0.9717], ["O", 0.3994, 0.851, 0.5647], ["O", 0.6748, 0.7996, 0.7669], ["O", 0.3611, 0.2802, 0.8554], ["O", 0.2254, 0.6914, 0.5792], ["O", 0.2315, 0.9488, 0.6009], ["O", 0.026, 0.5822, 0.6173], ["O", 0.6723, 0.1358, 0.9675], ["O", 0.8763, 0.8737, 0.4175], ["Al", 0.0005, 0.8876, 0.8239], ["O", 0.8275, 0.8205, 0.9045], ["O", 0.8471, 0.6313, 0.5415], ["O", 0.7076, 0.3056, 0.6262], ["O", 0.3494, 0.2123, 0.716], ["O", 0.5947, 0.6109, 0.5487], ["O", 0.7473, 0.6656, 0.8379], ["O", 0.1005, 0.2353, 0.7032], ["O", 0.3222, 0.7483, 0.4514], ["Al", 0.7312, 0.4823, 0.8525], ["O", 0.3917, 0.7038, 0.6892], ["Si", 0.848, 0.8923, 0.6529], ["O", 0.9537, 0.1932, 0.7699], ["O", 0.5154, 0.4978, 0.6266], ["Al", 0.2192, 0.6926, 0.7939], ["Al", 0.1352, 0.9352, 0.6498], ["Si", 0.591, 0.0045, 0.6509], ["O", 0.8511, 0.7691, 0.6203], ["O", 0.7277, 0.7478, 0.4637], ["O", 0.6821, 0.8335, 0.5513], ["O", 0.9792, 0.6113, 0.8891], ["O", 0.7463, 0.2153, 0.4645], ["O", 0.2645, 0.4564, 0.9601], ["Si", 0.2182, 0.1507, 0.7105], ["O", 0.8471, 0.4086, 0.9842], ["Si", 0.4287, 0.8433, 0.8371], ["O", 0.4249, 0.466, 0.8964], ["O", 0.9832, 0.6365, 0.6883], ["O", 0.3724, 0.3139, 0.6416]]}, "structure_after_r2scan": {"lattice_angstrom": [[10.88, 0.0, 0.0], [0.0, 10.88, 0.0], [0.0, 0.0, 32.577]], "sites_fractional": [["Si", 0.991, 0.969, 0.4219], ["Si", 0.2909, 0.2642, 0.4211], ["Si", 0.0188, 0.5209, 0.421], ["Si", 0.2417, 0.7149, 0.4123], ["Si", 0.5315, 0.0389, 0.4166], ["Si", 0.7046, 0.1957, 0.4164], ["Si", 0.4752, 0.49, 0.4143], ["Si", 0.7736, 0.7694, 0.4177], ["Si", 0.1238, 0.363, 0.3812], ["Si", 0.3838, 0.1285, 0.3725], ["Si", 0.1344, 0.8732, 0.377], ["Si", 0.3749, 0.6166, 0.3671], ["Si", 0.6283, 0.3717, 0.3796], ["Si", 0.8767, 0.1193, 0.3793], ["Si", 0.6205, 0.8757, 0.3775], ["Si", 0.8764, 0.6216, 0.3759], ["Si", 0.998, 0.2466, 0.3366], ["Si", 0.2524, 0.0015, 0.3347], ["Si", 0.0021, 0.751, 0.3353], ["Si", 0.2403, 0.488, 0.3338], ["Si", 0.5043, 0.2571, 0.3334], ["Si", 0.7508, 0.9976, 0.3355], ["Si", 0.502, 0.7525, 0.3334], ["Si", 0.7493, 0.4973, 0.3356], ["Si", 0.125, 0.125, 0.2922], ["Si", 0.375, 0.375, 0.2922], ["Si", 0.125, 0.625, 0.2922], ["Si", 0.375, 0.875, 0.2922], ["Si", 0.625, 0.125, 0.2922], ["Si", 0.875, 0.375, 0.2922], ["Si", 0.625, 0.625, 0.2922], ["Si", 0.875, 0.875, 0.2922], ["Si", 0.0, 0.0, 0.2505], ["Si", 0.25, 0.25, 0.2505], ["Si", 0.0, 0.5, 0.2505], ["Si", 0.25, 0.75, 0.2505], ["Si", 0.5, 0.0, 0.2505], ["Si", 0.75, 0.25, 0.2505], ["Si", 0.5, 0.5, 0.2505], ["Si", 0.75, 0.75, 0.2505], ["Si", 0.125, 0.375, 0.2087], ["Si", 0.375, 0.125, 0.2087], ["Si", 0.125, 0.875, 0.2087], ["Si", 0.375, 0.625, 0.2087], ["Si", 0.625, 0.375, 0.2087], ["Si", 0.875, 0.125, 0.2087], ["Si", 0.625, 0.875, 0.2087], ["Si", 0.875, 0.625, 0.2087], ["Si", 0.0, 0.25, 0.167], ["Si", 0.25, 0.0, 0.167], ["Si", 0.0, 0.75, 0.167], ["Si", 0.25, 0.5, 0.167], ["Si", 0.5, 0.25, 0.167], ["Si", 0.75, 0.0, 0.167], ["Si", 0.5, 0.75, 0.167], ["Si", 0.75, 0.5, 0.167], ["Si", 0.125, 0.125, 0.1252], ["Si", 0.375, 0.375, 0.1252], ["Si", 0.125, 0.625, 0.1252], ["Si", 0.375, 0.875, 0.1252], ["Si", 0.625, 0.125, 0.1252], ["Si", 0.875, 0.375, 0.1252], ["Si", 0.625, 0.625, 0.1252], ["Si", 0.875, 0.875, 0.1252], ["Si", 0.998, 0.0061, 0.082], ["Si", 0.2445, 0.2509, 0.0816], ["Si", 0.9991, 0.5009, 0.0844], ["Si", 0.2576, 0.7493, 0.0828], ["Si", 0.5008, 0.9932, 0.084], ["Si", 0.7483, 0.2515, 0.0847], ["Si", 0.4934, 0.5041, 0.0836], ["Si", 0.7501, 0.755, 0.0839], ["Si", 0.1144, 0.3787, 0.0393], ["Si", 0.3695, 0.1117, 0.0436], ["Si", 0.1322, 0.8796, 0.0439], ["Si", 0.3806, 0.6267, 0.037], ["Si", 0.6225, 0.3796, 0.0449], ["Si", 0.8731, 0.1401, 0.0395], ["Si", 0.6273, 0.8747, 0.0395], ["Si", 0.8788, 0.6328, 0.0441], ["Si", 0.9541, 0.2992, 0.9953], ["Si", 0.2493, 0.9932, 0.9963], ["Si", 0.0246, 0.7408, 0.0045], ["Si", 0.2199, 0.5257, 0.0004], ["Si", 0.5093, 0.2324, 0.0094], ["Si", 0.7309, 0.0295, 0.0012], ["Si", 0.5485, 0.7137, 0.9966], ["Si", 0.7513, 0.5055, 0.0064], ["O", 0.319, 0.9081, 0.9621], ["O", 0.1297, 0.6078, 0.8294], ["O", 0.2288, 0.0216, 0.6824], ["O", 0.1601, 0.087, 0.9716], ["Al", 0.3939, 0.0097, 0.5811], ["O", 0.348, 0.602, 0.5149], ["O", 0.1465, 0.8252, 0.7879], ["Al", 0.8401, 0.7901, 0.564], ["O", 0.3776, 0.9522, 0.8128], ["O", 0.6263, 0.1219, 0.6762], ["O", 0.829, 0.6235, 0.7418], ["O", 0.6035, 0.3984, 0.8423], ["Al", 0.6573, 0.845, 0.4971], ["O", 0.2306, 0.6519, 0.9027], ["O", 0.5121, 0.7799, 0.4983], ["Al", 0.5493, 0.7511, 0.5676], ["Al", 0.6702, 0.2893, 0.5707], ["Si", 0.4351, 0.3955, 0.6035], ["O", 0.5066, 0.0165, 0.9297], ["O", 0.8301, 0.8323, 0.6973], ["O", 0.1384, 0.6112, 0.4216], ["Si", 0.7104, 0.2419, 0.6712], ["Si", 0.4341, 0.8838, 0.9308], ["O", 0.7443, 0.4051, 0.5416], ["O", 0.8907, 0.4263, 0.8382], ["O", 0.5461, 0.7448, 0.6202], ["Si", 0.4955, 0.3505, 0.8715], ["O", 0.5045, 0.5777, 0.453], ["Si", 0.529, 0.7512, 0.6687], ["Si", 0.329, 0.5795, 0.7059], ["O", 0.743, 0.9603, 0.6343], ["Al", 0.4436, 0.3273, 0.6897], ["O", 0.8199, 0.5065, 0.6721], ["Si", 0.1168, 0.6876, 0.8747], ["O", 0.6449, 0.6795, 0.6915], ["O", 0.4371, 0.0109, 0.4552], ["O", 0.5693, 0.2384, 0.8984], ["Si", 0.8987, 0.9064, 0.9344], ["O", 0.9653, 0.4187, 0.7335], ["O", 0.6719, 0.997, 0.482], ["O", 0.7088, 0.1555, 0.5443], ["Al", 0.8301, 0.6635, 0.8879], ["Si", 0.2584, 0.8299, 0.5661], ["Si", 0.7313, 0.5435, 0.5554], ["Al", 0.2344, 0.9614, 0.7919], ["Si", 0.2507, 0.5613, 0.5515], ["Al", 0.8898, 0.6005, 0.6317], ["O", 0.366, 0.0806, 0.5344], ["O", 0.0895, 0.0264, 0.8187], ["O", 0.9974, 0.2453, 0.9507], ["O", 0.1687, 0.1754, 0.896], ["Al", 0.0296, 0.4829, 0.8512], ["O", 0.7579, 0.5481, 0.6051], ["Si", 0.0777, 0.1304, 0.9325], ["Si", 0.1186, 0.6337, 0.6552], ["O", 0.6179, 0.3519, 0.6882], ["Al", 0.6711, 0.4624, 0.6464], ["O", 0.3752, 0.3859, 0.4271], ["O", 0.9871, 0.0191, 0.9187], ["O", 0.1211, 0.5268, 0.5315], ["O", 0.2296, 0.5474, 0.6697], ["O", 0.0804, 0.826, 0.8671], ["O", 0.5138, 0.317, 0.5706], ["O", 0.4069, 0.8496, 0.8848], ["O", 0.5467, 0.8968, 0.6804], ["Si", 0.7462, 0.735, 0.7233], ["Si", 0.2204, 0.274, 0.862], ["O", 0.0352, 0.9722, 0.4692], ["O", 0.4383, 0.2412, 0.9643], ["O", 0.9769, 0.8202, 0.9657], ["O", 0.2048, 0.0929, 0.76], ["O", 0.9604, 0.4974, 0.4647], ["Si", 0.7258, 0.7883, 0.8127], ["O", 0.5308, 0.1968, 0.4886], ["Si", 0.0462, 0.8656, 0.5063], ["O", 0.3187, 0.4621, 0.5795], ["O", 0.753, 0.5341, 0.9025], ["O", 0.0254, 0.7331, 0.4861], ["Si", 0.6692, 0.139, 0.4982], ["O", 0.2522, 0.6179, 0.7462], ["Al", 0.9712, 0.2638, 0.7197], ["O", 0.5149, 0.7772, 0.9528], ["O", 0.1194, 0.6342, 0.9895], ["O", 0.1582, 0.774, 0.6536], ["Si", 0.5316, 0.1579, 0.9365], ["Si", 0.9091, 0.5347, 0.7125], ["Al", 0.9927, 0.5901, 0.5085], ["O", 0.5168, 0.0313, 0.6116], ["O", 0.1846, 0.8728, 0.5254], ["O", 0.4131, 0.4639, 0.7144], ["O", 0.9455, 0.8862, 0.5417], ["O", 0.8575, 0.8626, 0.8161], ["O", 0.2899, 0.1966, 0.4656], ["Si", 0.402, 0.1203, 0.4894], ["Si", 0.0902, 0.1506, 0.7899], ["O", 0.5946, 0.8359, 0.8337], ["Si", 0.4244, 0.675, 0.4812], ["O", 0.3711, 0.7158, 0.8188], ["O", 0.1488, 0.2577, 0.819], ["O", 0.9882, 0.9575, 0.648], ["O", 0.6518, 0.6062, 0.9865], ["Al", 0.2845, 0.5031, 0.909], ["O", 0.8421, 0.2287, 0.691], ["O", 0.1703, 0.4115, 0.877], ["O", 0.7882, 0.976, 0.9596], ["O", 0.4086, 0.8494, 0.5627], ["O", 0.6869, 0.7903, 0.7646], ["O", 0.3685, 0.2722, 0.8563], ["O", 0.2336, 0.6903, 0.5778], ["O", 0.2415, 0.9448, 0.5999], ["O", 0.0402, 0.5781, 0.6168], ["O", 0.6285, 0.1446, 0.9817], ["O", 0.8784, 0.8745, 0.4163], ["Al", 0.0155, 0.8786, 0.821], ["O", 0.8336, 0.8161, 0.9031], ["O", 0.8557, 0.6317, 0.5407], ["O", 0.7201, 0.3024, 0.6238], ["O", 0.3676, 0.2057, 0.7143], ["O", 0.6036, 0.6106, 0.5471], ["O", 0.7592, 0.6561, 0.8361], ["O", 0.1187, 0.2319, 0.702], ["O", 0.3247, 0.7464, 0.4514], ["Al", 0.7421, 0.4767, 0.8522], ["O", 0.4065, 0.6994, 0.6895], ["Si", 0.8613, 0.8863, 0.6516], ["O", 0.9693, 0.1825, 0.7669], ["O", 0.527, 0.4936, 0.626], ["Al", 0.2344, 0.6831, 0.7923], ["Al", 0.1479, 0.9303, 0.6487], ["Si", 0.6043, 0.9991, 0.6497], ["O", 0.8639, 0.7645, 0.6186], ["O", 0.7359, 0.7457, 0.4638], ["O", 0.6893, 0.8333, 0.5504], ["O", 0.9916, 0.6089, 0.8877], ["O", 0.751, 0.2144, 0.4635], ["O", 0.2624, 0.4595, 0.9594], ["Si", 0.2357, 0.1457, 0.7088], ["O", 0.848, 0.4041, 0.9852], ["Si", 0.4429, 0.8354, 0.8354], ["O", 0.432, 0.4588, 0.8971], ["O", 0.0028, 0.6293, 0.6892], ["O", 0.3871, 0.308, 0.6399]]}, "definitions": "The barrier for holes is the channel's valence edge less the insulator's, and that for electrons is the insulator's conduction edge less the channel's. By our own rule, the glass's valence edge passes over one filled level for every 20 anions, which in oxides usually puts it 0.2 to 0.7 eV under the highest, and with nitrogen can put it further. Its conduction edge passes over up to as many empty levels that are spread over fewer than ten atoms.", "run_times": ["r²SCAN and HSE06 on the channel's crystal in our DFT code (8 atoms): 26 s on 16 vCPUs (Intel Xeon).", "melt, quench and vibrations of the glass with PET-MAD, 6 runs (112 atoms): 2,626 to 3,510 s each on 4 vCPUs (AMD EPYC).", "r²SCAN relaxation of the glass in our DFT code, 6 runs (112 atoms): 91 to 248 s each on 16 vCPUs (AMD EPYC, Intel Xeon).", "levels of the glass in our DFT code, once with HSE06 and twice with dielectric-dependent PBE0, 6 runs (112 atoms): 170 to 353 s each on 16 vCPUs (AMD EPYC, Intel Xeon).", "melt and quench of the insulator on the channel with PET-MAD, 10 runs (230 atoms): 615 to 1,638 s each on 16 vCPUs (AMD EPYC, Intel Xeon).", "r²SCAN relaxation of the stack in our DFT code, 10 runs (230 atoms): 95 to 227 s each on 16 vCPUs (AMD EPYC, Intel Xeon)."]}